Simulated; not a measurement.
{"formula": "Rb2CrNpSe4", "space_group": "P2/m", "property": "relaxed structure and formation energy", "method": {"name": "r²SCAN+rVV10", "program": "dft", "known_error": "On compounds of Pa to Cm in our tests, with or without rVV10, it missed over 50 measured formation enthalpies by 0.07 to 0.08 eV per atom and 147 volumes by 2.2% on average."}, "notes": ["A learned potential took the relaxation's first steps, and DFT finished it. No distortion of lower symmetry was looked for, except any that an order of spins or orbitals brings, so the crystal may be unstable against one.", "The values with spin–orbit coupling rest on a further run, with no atom moved and the spins started along c. All the others leave it out. With Pa to Cm we haven't tested the coupling's effect on the formation energy against measurement, and it can differ much between functionals and between programs.", "The hull is built from a list of measured and predicted phases of these elements, in the same method. Most of those were relaxed by a learned potential and then loosely by DFT, which in a few left the potential's cell as it was.", "In our tests the cohesive energies of 22 transition metals missed by 0.4 eV per atom on average, and a compound carries its elements' errors in proportion.", "In our tests the cohesive energies of Th to Cm missed by up to 1 eV per atom.", "A label such as Rb1 counts that element's sites, in the structure's order.", "The formation energy is relative to bcc Rb, antiferromagnetic bcc Cr, α-Np and trigonal Se.", "Our list of phases has no other structure of this formula, so none was compared.", "A partly filled 5f shell has several states in r²SCAN, and a calculation can end in one that is up to 0.1 eV per atom above the lowest, with another gap and another ranking of the magnetic orders.", "The moments on neptunium are the spins alone, without the orbital moment, which opposes the spin and is usually as large or larger. The real moments on neptunium, and their order, may be quite different, or they may vanish.", "Neptunium has no stable isotope, so this crystal is radioactive.", "Its two gaps alone don't show whether spin–orbit coupling has inverted the bands.", "Without a U, r²SCAN+rVV10 can turn an insulating sulfide or selenide with moments into a metal, as r²SCAN did GaV₄S₈ in our tests, though most such metals had no gap in HSE06 either.", "r²SCAN+rVV10 can give a metal moments that are too large, or that the real one lacks, and can choose the wrong order."], "caution": "Some of these results are doubtful; see the notes after them.", "structure": {"cell": {"a": 7.036, "b": 4.096, "c": 8.227, "beta": 107.05}, "sites": [["Rb", "1a", 0, 0, 0], ["Rb", "1e", 0.5, 0.5, 0], ["Cr", "1f", 0, 0.5, 0.5], ["Np", "1g", 0.5, 0, 0.5], ["Se", "2m", 0.2037, 0, 0.6832], ["Se", "2n", 0.2439, 0.5, 0.3061]], "relaxed_in": "r²SCAN+rVV10", "before_relaxation": {"source": "a calculated one from the Alexandria database", "space_group": "P2/m", "cell": {"a": 6.971, "b": 4.174, "c": 8.304, "beta": 106.94}, "sites": [["Rb", "1a", 0, 0, 0], ["Rb", "1e", 0.5, 0.5, 0], ["Cr", "1f", 0, 0.5, 0.5], ["Np", "1g", 0.5, 0, 0.5], ["Se", "2m", 0.2115, 0, 0.6802], ["Se", "2n", 0.2514, 0.5, 0.3089]]}}, "values": {"formation_energy_eV_per_atom": -1.377, "energy_above_hull_meV_per_atom": 72, "cohesive_energy_eV_per_atom": 4.02, "band_gap_eV": 0.0, "states_at_fermi_level_per_eV_per_atom": 0.24, "unenhanced_sommerfeld_coefficient_mJ_per_K2_per_mol_of_atoms": 0.57, "density_g_per_cm3": 5.68, "volume_Å3_per_atom": 28.33, "magnetic_order": "ferromagnetic", "kind_of_order_is_decided_in_this_method": false, "net_moment_μB_per_formula_unit": 7.0, "formation_energy_with_spin_orbit_eV_per_atom": -1.358, "band_gap_with_spin_orbit_eV": 0.11, "dimensions_of_bonding": 3, "is_polar": false, "nearest_neighbours_Å": {"Cr–Se": 2.66, "Np–Se": 2.88, "Rb–Se": 3.31}, "neighbours": {"Rb1": "6 Se (4 at 3.31 and 2 at 3.32 Å)", "Rb2": "6 Se (4 at 3.49 and 2 at 3.50 Å) [RbSe₆ octahedron, angles 72 to 108°]", "Cr": "6 Se (2 at 2.66 and 4 at 2.69 Å) [CrSe₆ octahedron, angles 81 to 99°]", "Np": "6 Se (4 at 2.88 and 2 at 2.91 Å) [NpSe₆ octahedron, angles 82 to 98°]", "Se1": "2 Cr at 2.69 Å, 1 Np at 2.91 Å and 3 Rb (1 at 3.32 and 2 at 3.49 Å)", "Se2": "1 Cr at 2.66 Å, 2 Np at 2.88 Å and 3 Rb (2 at 3.31 and 1 at 3.50 Å)"}, "lowest_mixture_of_other_formulas": [{"formula": "RbCrSe2", "space_group": "R-3m", "share_of_atoms": 0.5, "formation_energy_eV_per_atom": -1.104, "structure_is_by_analogy": true}, {"formula": "RbNpSe2", "space_group": "R-3m", "share_of_atoms": 0.5, "formation_energy_eV_per_atom": -1.794, "structure_is_from": "Alexandria"}], "energy_above_that_mixture_meV_per_atom": 72}, "notes_on_the_results": {"notes": ["The states at the Fermi level are averaged over about 0.1 eV. Its bands overlap so little that this average may be what gives it most of them, so they and the Sommerfeld coefficient are only rough.", "Through its 6 Se, Cr shares edges with 2 Cr and 4 Np. Through its 6 Se, Np shares edges with 4 Cr and 2 Np. That count leaves out Rb.", "The magnetic order is undecided, since the states that were compared may fill their orbitals differently.", "It has no gap, as the valence and conduction bands overlap, by at least 0.20 eV. r²SCAN puts the filled 5f levels of neptunium too high and the empty ones too low, which can close a gap, and then makes its magnetic order unreliable."]}, "run_times": {"relaxation_and_ground_state": ["The learned potential PET-OMat, first guess at the structure, which DFT may not use (8 atoms): 11 s on 4 vCPUs (AMD EPYC).", "r²SCAN+rVV10 single point (8 atoms, 48 k-points, spin-polarised): 6.6 min on 4 vCPUs (Intel Xeon).", "r²SCAN+rVV10 single point, 17 runs (spin-polarised): from 16 s (8 atoms, 210 k-points, light settings) to 15 min (16 atoms, 120 k-points) on 16 vCPUs, summing to 83 min.", "r²SCAN+rVV10 single point, 6 runs (spin-polarised): from 9.2 min (16 atoms, 192 k-points) to 24 min (32 atoms, 96 k-points) on 32 vCPUs, summing to 96 min.", "r²SCAN+rVV10 relaxation, with its SCF unconverged, 3 runs (spin-polarised): from 1.9 min (8 atoms, 168 k-points) to 14 min (32 atoms, 48 k-points) on 16 vCPUs (Intel Xeon), summing to 25 min.", "r²SCAN+rVV10 relaxation, 2 runs (spin-polarised, 6 steps): 4.6 min (8 atoms, 168 k-points) and 7.5 min (16 atoms, 48 k-points) on 16 vCPUs.", "r²SCAN+rVV10 relaxation, 4 runs (spin-polarised): from 8.4 min (16 atoms, 48 k-points, 6 steps) to 50 min (32 atoms, 48 k-points, 4 steps) on 32 vCPUs (Intel Xeon), summing to 2.0 h.", "r²SCAN+rVV10 single point with band energies, 4 runs (8 atoms, 384 k-points, spin-polarised): from 4.0 min (bands at 20 k-points) to 8.7 min (bands at 19 k-points) on 16 vCPUs, summing to 28 min.", "r²SCAN+rVV10 single point with density of states (8 atoms, 96 k-points, 768-point k-mesh for the density of states, spin-polarised): 2.8 min on 16 vCPUs (Intel Xeon).", "r²SCAN+rVV10+SOC single point with density of states (8 atoms, 96 k-points, 768-point k-mesh for the density of states): 5.5 min on 16 vCPUs (Intel Xeon).", "r²SCAN+rVV10+SOC single point with band energies, 2 runs (8 atoms, 96 k-points): 3.3 min (bands at 20 k-points) and 9.4 min (with a search for the band edges over many further k-points) on 16 vCPUs (Intel Xeon).", "Together these used 160 vCPU-hours."]}}